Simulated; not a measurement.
{"formula": "ScHfN2", "space_group": "R-3m", "property": "optical response and colour of a metal", "method": {"name": "r²SCAN", "program": "dft", "known_error": "In our tests on 21 metals, its reflectance near 633 nm missed the measured one by 4 percentage points in the median, but by 19 to 28 in copper, TiN and AuAl₂, and in an earlier test by 38 in VN."}, "notes": ["The spectrum is that of independent particles, without local fields or spin–orbit coupling. The free electrons' damping isn't calculated, but taken as 0.1 eV. The transitions between bands are smeared by 0.1 eV, and their lifetimes, which would smooth peaks and dips, are left out.", "A reflectance is a flat surface's at normal incidence, and the colour is that of its mirror reflection in daylight. They and ε are means over polarisations. The film is free-standing and has that mean ε, and the sunlight is AM1.5G. The sphere is far smaller than the wavelength, and a value for a range is a mean over photon energy. The dip is the lowest clear local minimum from 390 to 750 nm, and its place is only rough.", "The lowest plasmon is taken as the first energy at which ε₁ rises through zero with an ε₂ under 2, or under 5 if that zero is sharp. The strongest peak of energy loss can lie far higher."], "structure": {"cell": {"a": 3.188, "c": 15.632}, "sites": [["Sc", "3a", 0, 0, 0], ["Hf", "3b", 0, 0, 0.5], ["N", "6c", 0, 0, 0.2484]], "relaxed_in": "r²SCAN", "starting_structure": "a calculated one, made by putting other elements into a structure from the Materials Project or the Crystallography Open Database and relaxing it with the learned potential PET-OMat"}, "values": {"unscreened_plasma_energy_of_free_electrons_eV": 6.78, "polarisation_of_plasmon_and_onset": "none, as they are those of the mean ε", "lowest_plasmon_eV": 2.52, "interband_onset_eV": null, "width_of_clear_window_above_plasmon_eV": 0.48, "reflectance_percent": {"450 nm": 3, "550 nm": 81, "633 nm": 90, "650 nm": 91}, "permittivity_at_633_nm": {"ε1": -5.6, "ε2": 0.8}, "dip_in_reflectance": {"wavelength_nm": 470, "reflectance_percent": 1}, "interband_ε2": {"0.5 eV": 1.7, "0.75 eV": 1.1, "1 eV": 0.94, "1.25 eV": 0.61, "1.5 eV": 0.39, "2 eV": 0.18, "3 eV": 1.0, "5 eV": 4.9}, "plasmonic_quality_−ε1/ε2_at_633_nm": 6.9, "colour_CIELAB": {"L*": 89, "a*": -8, "b*": 99, "C*": 99}, "sunlight_absorbed_by_an_opaque_piece_percent": 24, "daylight_through_a_10_nm_film_percent": 90, "width_of_hyperbolic_range_eV": 0.0, "absorption_of_a_small_sphere_in_water_um2_per_um3": {"400 to 700 nm": 46, "700 to 1350 nm": 2.1}, "mean_interband_ε2_from_800_to_2500_nm": 0.87}, "ground_state": {"method": "r²SCAN", "program": "dft", "energy_above_hull_meV_per_atom": 0, "magnetic_order": "none"}, "notes_on_the_results": {"notes": ["With the transitions between bands, the lowest plasmon lies at 2.52 eV, where the mean ε₁ rises through zero and ε₂, with the free electrons' part, is 0.40. By axis, the lowest plasmons are: 2.52 eV across c and 2.51 eV along c.", "The mean ε₂ of the transitions between bands is already over 1 at 0.3 eV, the lowest energy that is looked at, so no onset is given. But it falls under 1 higher up. Counting only energies below 5 eV, it stays there longest from 0.96 eV, and that stretch ends at 3.00 eV. It stays under 1 from the plasmon up to 3.00 eV, which is a clear window of 0.48 eV.", "Between 0.5 and 5 eV, a small sphere of it in water absorbs with its most prominent peak at 2.13 eV, where its cross-section for each volume is 362 μm² per μm³ and ε is −3.5 + 0.60i. The sphere's plasmon needs ε₁ near −3.5 and a small ε₂."]}, "run_times": {"this_property": ["r²SCAN single point with independent-particle optics (4 atoms, 1,372 k-points, 26 empty bands): 26 min on 4 vCPUs (AMD EPYC)."]}}